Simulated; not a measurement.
{"material": "Al0.75Sc0.25N with La on 8.33% of the cation sites, as a (0001) film at -3% biaxial strain", "series": ["Wurtzites with 4 La on cation sites, in a cell of 48 formula units, as a film at -3% strain: the host changes", "Al0.75Sc0.25N with 4 X on cation sites, in a cell of 48 formula units, as a film at -3% strain: the element X changes", "Al0.75Sc0.25N with 4 La on cation sites, in a cell of 48 formula units, as a film: the strain changes", "Al0.75Sc0.25N with n La on cation sites, in a cell of 48 formula units, as a film at -3% strain: the number n changes"], "method": "Plane-wave PAW DFT in our DFT code, with static nuclei, in a neutral periodic cell of 48 formula units, Al32Sc12La4N48. Structures were searched with the learned potential PET-MAD, which also proposed the steps, and relaxed on r²SCAN+rVV10's forces at the k-point (¼, ¼, ¼). Values in r²SCAN, PBEsol and LDA are each relaxed again in that functional, on its own lattice, and HSE06's are single points on the r²SCAN+rVV10 structures. Energies, gaps and charges are taken on four k-points that include Γ, after a search for lower electronic states, which also tries spin in the main method, and in the others if the gap is narrow. A gap is between the last filled and the first empty level there, a defect's included. The smooth cutoff is centred at 570 eV, or 510 eV in HSE06. The film is a bulk cell with no surfaces, whose plane is held at this strain from the same composition's stress-free wurtzite phase (positive is tensile). Its height is free. The cations are in one fixed quasi-random arrangement. Coordinations are Hoppe's effective ones, with their weighted bond lengths. The dopants' and vacancies' sites aren't searched again in the reversed state, so it can differ in energy. Uniform reversal is a climbing elastic band on which the columns of atoms along c are held in step. The atoms are otherwise free. A barrier is its top over the starting state. That top wasn't tested for a second unstable direction, so a lower way may lie beside it. The polarisation is half the charge that a reversal moves along c, by Berry phases. Those phases, and the images' and the reversed state's energies, are at (¼, ¼, ¼). The steepest slope is the field along c at which the band's own path would run downhill throughout. Nothing is relaxed in a field, so it only estimates the intrinsic coercive field. Real films switch by nuclei and moving walls, at lower fields. The free path holds no atoms, and its barrier depends on the cell's size. It was searched with PET-MAD, on which its way between the saddles rests. The other methods have only the saddle that is highest in the main one.", "known_errors": ["The checks against measurements give mean differences, for r²SCAN+rVV10 unless another method is named. Our marks were set beforehand. A value's is in brackets, and changes between compositions or stresses have to be within 50% of their size, with 80% going the right way.", "The polarisation, against the remanent one of AlScN, AlBN, AlYN, AlGdN, GaScN and ZnMgO films: 7% off on 15 values (mark 10%); the changes are 37% off; 6 of 6 go the right way. This met our marks.", "The steepest slope of a uniform reversal's energy against its polarisation, in stress-free cells, against alloy films' coercive fields: 4.0 times as large on 9 values (mark 50%). This missed our marks. In clamped AlScN it's 6 times. Films switch by nuclei and moving walls.", "That slope's relative changes, against those of coercive fields: the changes are 39% off; 12 of 14 go the right way. This met our marks.", "Barriers have no measured values. Other dopants weren't checked, nor the effects of vacancies.", "VASP's r²SCAN+rVV10 differs by 1% on 6 barriers (of 228 meV per formula unit on average).", "In undoped crystals, on 24 barriers (of 409 meV per formula unit on average), the differences from the RPA are 3% for r²SCAN+rVV10, 4% for r²SCAN, 8% for PBEsol, 4% for LDA and 2% for HSE06.", "The free path is searched twice, the second time harder, and the lower sound one is kept. ", "Our DFT code warns that the Berry phases' mesh is coarse, but 2×2×4 k-points changed 7 polarisations by 0.2% at most.", "Another quasi-random arrangement of the dopants changed 12 uniform barriers by 4% on average, and 19 meV per formula unit at most."], "doubts": ["Some of these results are doubtful; see the notes after them."], "starting_state": {"r²SCAN+rVV10": {"a_A": 3.193, "c_A": 5.241, "c_over_a": 1.641, "mean_u": 0.3801, "least_and_most_buckling_of_a_column_A": [0.3, 0.77], "volume_per_cation_site_A3": 23.14, "by_element": {"Al": {"coordination": 4.0, "bond_A": 1.89, "bader_charge_e": 2.49}, "La": {"coordination": 4.0, "bond_A": 2.297, "bader_charge_e": 1.77}, "Sc": {"coordination": 3.9, "bond_A": 2.067, "bader_charge_e": 1.86}, "N": {"coordination": 3.6, "bond_A": 1.928, "bader_charge_e": -2.27}}, "mean_stress_in_the_plane_GPa": -9.8}, "gap_eV": {"r²SCAN+rVV10": 2.98, "HSE06": 3.84}}, "uniform_reversal": {"by the layered hexagonal structure": {"motion": "Each buckled layer flattens, and buckles the other way.", "barrier_meV_per_formula_unit": {"r²SCAN+rVV10": 466.9, "r²SCAN": 459.7, "PBEsol": 442.6, "HSE06": 463.1}, "polarisation_uC_per_cm2": {"r²SCAN+rVV10": 127.1, "r²SCAN": 126.9, "PBEsol": 126.3, "LDA": 128.1}, "reversed_state's_energy_meV_per_formula_unit": {"r²SCAN+rVV10": 18.5, "r²SCAN": 17.7, "PBEsol": 16.2, "LDA": 17.7}, "no_field": "In r²SCAN+rVV10, r²SCAN, PBEsol and LDA the band takes another way, or is too irregular for one.", "r²SCAN+rVV10": {"anions'_mean_travel_against_the_cations_A": 1.271, "effective_charge_of_an_anion_over_that_travel_e": -2.89, "images": {"charge_switched_uC_per_cm2": [0.0, 0.1, 1.3, 7.4, 24.8, 49.4, 72.3, 92.1, 108.1, 118.4, 126.6, 131.6, 133.3, 131.8, 133.1, 136.7, 145.5, 153.3, 169.0, 188.9, 210.1, 230.4, 245.9, 252.7, 254.1, 254.2, 254.3], "energy_meV_per_formula_unit": [0.0, 8.1, 34.7, 90.8, 206.9, 345.5, 427.8, 460.7, 466.9, 459.6, 453.5, 449.4, 448.9, 452.0, 448.9, 450.6, 448.7, 451.3, 443.1, 407.0, 332.2, 227.8, 131.6, 72.0, 38.2, 22.5, 18.5], "largest_force_left_eV_per_A": 0.17}}, "top": {"r²SCAN+rVV10": {"a_A": 3.193, "c_A": 5.424, "c_over_a": 1.699, "mean_u": 0.4805, "least_and_most_buckling_of_a_column_A": [0.02, 0.14], "volume_per_cation_site_A3": 23.95, "by_element": {"Al": {"coordination": 3.5, "bond_A": 1.843, "bader_charge_e": 2.48}, "La": {"coordination": 3.6, "bond_A": 2.297, "bader_charge_e": 1.8}, "Sc": {"coordination": 3.8, "bond_A": 2.075, "bader_charge_e": 1.87}, "N": {"coordination": 3.2, "bond_A": 1.885, "bader_charge_e": -2.27}}, "mean_stress_in_the_plane_GPa": -12.7}, "gap_eV": {"r²SCAN+rVV10": 1.91, "HSE06": 2.62}}}}, "lowest_free_path_found": {"search": "PET-MAD relaxed 10 paths, towards 1 reversed state. The one that was kept, by its r²SCAN+rVV10 top, began as the route by the layered hexagonal structure, taken by single columns. It has 21 high summits in PET-MAD, of which r²SCAN+rVV10 refined 1.", "barrier_meV_per_formula_unit": {"r²SCAN+rVV10": 58.7, "r²SCAN": 54.5, "PBEsol": 57.2, "LDA": 60.2, "HSE06": 53.4}, "r²SCAN+rVV10": {"barrier_eV_per_cell": 2.82, "barrier_over_the_lowest_uniform_one": 0.13, "columns_at_the_top": {"under a fifth of the way": 5, "on their way": 1, "over four fifths of the way": 18}}, "top": {"r²SCAN+rVV10": {"a_A": 3.193, "c_A": 5.4, "c_over_a": 1.691, "mean_u": 0.5671, "least_and_most_buckling_of_a_column_A": [-0.84, 0.82], "volume_per_cation_site_A3": 23.84, "by_element": {"Al": {"coordination": 3.9, "bond_A": 1.891, "bader_charge_e": 2.49}, "La": {"coordination": 3.8, "bond_A": 2.313, "bader_charge_e": 1.81}, "Sc": {"coordination": 4.1, "bond_A": 2.079, "bader_charge_e": 1.87}, "N": {"coordination": 3.5, "bond_A": 1.929, "bader_charge_e": -2.28}}, "mean_stress_in_the_plane_GPa": -6.6}, "gap_eV": {"r²SCAN+rVV10": 2.87, "HSE06": 3.68}}}, "changes": {"from": "Al0.75Sc0.25N with La on 8.33% of the cation sites, as a (0001) film at 0% biaxial strain", "the barrier to uniform reversal by the layered hexagonal structure, in meV per formula unit": {"r²SCAN+rVV10": 123.2, "r²SCAN": 112.4, "PBEsol": 146.1, "HSE06": 125.1, "methods_agree_on_the_sign": "yes among these, but there is no value in LDA"}, "the barrier on the lowest free path found, in meV per formula unit": {"r²SCAN+rVV10": -4.0, "r²SCAN": -4.3, "PBEsol": -4.5, "LDA": -5.1, "HSE06": -5.0, "methods_agree_on_the_sign": "yes"}, "the polarisation that reverses by the layered hexagonal structure, in μC/cm²": {"r²SCAN+rVV10": 16.5, "r²SCAN": 16.1, "PBEsol": 17.3, "LDA": 18.0, "methods_agree_on_the_sign": "yes"}}, "r²SCAN+rVV10_structure_at_the_top_by_the_layered_hexagonal_structure": {"cell_A": [[9.579, 0.0, 0.0], [0.0, 11.061, 0.0], [0.0, 0.0, 10.847]], "fractional_positions": {"Al": "0.0183 0.0104 0.9830; 0.1685 0.2590 0.0483; 0.0046 0.1612 0.2434; 0.1624 0.4289 0.2606; 0.0001 0.0062 0.4683; 0.1696 0.2569 0.4301; 0.0150 0.1188 0.7440; 0.9870 0.4805 0.9528; 0.1722 0.9245 0.2765; 0.9853 0.5112 0.4527; 0.1584 0.7412 0.4900; 0.9865 0.6498 0.7109; 0.1704 0.9131 0.6470; 0.3470 0.1773 0.2087; 0.4960 0.4195 0.2226; 0.5142 0.2525 0.5114; 0.3083 0.5116 0.9584; 0.4909 0.7865 0.8930; 0.5029 0.9291 0.2838; 0.4993 0.7550 0.5112; 0.5103 0.9269 0.6674; 0.8482 0.2347 0.0369; 0.6695 0.1583 0.1956; 0.6730 0.0163 0.4598; 0.8355 0.2497 0.4481; 0.6858 0.1189 0.8162; 0.8367 0.7624 0.8842; 0.8336 0.9238 0.2833; 0.6734 0.5024 0.4795; 0.8436 0.7489 0.5088; 0.6689 0.6670 0.6807; 0.8303 0.9257 0.6627", "La": "0.1308 0.3719 0.6879; 0.9944 0.6978 0.1444; 0.7837 0.3671 0.6953; 0.6531 0.5390 0.9784", "Sc": "0.1467 0.7856 0.8870; 0.3313 0.9610 0.0482; 0.5096 0.2414 0.9891; 0.3364 0.0288 0.4623; 0.3288 0.0987 0.8200; 0.4743 0.3991 0.7512; 0.3440 0.6830 0.2005; 0.3415 0.4937 0.4750; 0.3334 0.6634 0.7038; 0.6878 0.9138 0.0391; 0.8250 0.4201 0.2299; 0.6598 0.6936 0.2637", "N": "0.0031 0.9966 0.2751; 0.1726 0.2590 0.2299; 0.0037 0.1741 0.4355; 0.1462 0.4178 0.4475; 0.0023 0.9853 0.6538; 0.1824 0.1814 0.7236; 0.0167 0.1632 0.0295; 0.1556 0.4188 0.9848; 0.0018 0.5101 0.2403; 0.1988 0.8054 0.1694; 0.9944 0.6788 0.4424; 0.1662 0.9101 0.4700; 0.9528 0.5088 0.6412; 0.1405 0.7486 0.6880; 0.9749 0.6408 0.8990; 0.1810 0.9570 0.9290; 0.3383 0.0199 0.2794; 0.5162 0.2589 0.1984; 0.3397 0.2076 0.4760; 0.5279 0.4120 0.5090; 0.3349 0.9496 0.7180; 0.5263 0.2176 0.7836; 0.3246 0.1587 0.0347; 0.4587 0.4184 0.9472; 0.3342 0.4980 0.2439; 0.5044 0.7938 0.1938; 0.3357 0.6814 0.4761; 0.5148 0.9200 0.4767; 0.3145 0.4914 0.6718; 0.5162 0.7611 0.6846; 0.3343 0.6768 0.9191; 0.4955 0.9403 0.9501; 0.6676 0.0122 0.2725; 0.8366 0.2361 0.2095; 0.6754 0.1764 0.4818; 0.8241 0.4146 0.4339; 0.6720 0.9917 0.7083; 0.8510 0.1886 0.7521; 0.6967 0.1312 0.0063; 0.8351 0.3943 0.9873; 0.6434 0.5210 0.2023; 0.7991 0.7980 0.1828; 0.6695 0.6691 0.4834; 0.8285 0.9146 0.4689; 0.6330 0.5219 0.7396; 0.8343 0.7554 0.6845; 0.6644 0.7423 0.9383; 0.8966 0.8956 0.9555"}}, "notes_on_the_results": {"doubts": ["In LDA the band by the layered hexagonal structure settled on another way than in r²SCAN+rVV10, so its top (455.2 meV per formula unit) isn't counted as this route's barrier."]}, "run_times": ["one route's r²SCAN+rVV10 relaxations and elastic bands in our DFT code, with starts and steps from PET-MAD (96 atoms): 5,387 s on 4 vCPUs (AMD EPYC).", "a search for paths with PET-MAD, and its r²SCAN+rVV10 saddles in our DFT code (96 atoms): 3,282 s on 8 vCPUs (AMD EPYC).", "a search for paths with PET-MAD, and its r²SCAN+rVV10 saddles in our DFT code (96 atoms): 3,613 s on 16 vCPUs (AMD EPYC).", "r²SCAN+rVV10 single points in our DFT code, with a search for lower electronic states and Bader charges (96 atoms): 217 s on 16 vCPUs (AMD EPYC).", "the phases, bands and saddle relaxed again in r²SCAN, in our DFT code, with steps from PET-MAD (96 atoms): 1,645 s on 8 vCPUs (AMD EPYC 9755).", "r²SCAN single points in our DFT code, with a search for lower electronic states (96 atoms): 363 s on 8 vCPUs (Intel Xeon).", "the phases, bands and saddle relaxed again in PBEsol, in our DFT code, with steps from PET-MAD (96 atoms): 1,514 s on 8 vCPUs (AMD EPYC).", "PBEsol single points in our DFT code, with a search for lower electronic states (96 atoms): 102 s on 8 vCPUs (Intel Xeon).", "the phases, bands and saddle relaxed again in LDA, in our DFT code, with steps from PET-MAD (96 atoms): 3,450 s on 8 vCPUs (AMD EPYC).", "LDA single points in our DFT code, with a search for lower electronic states (96 atoms): 48 s on 8 vCPUs (AMD EPYC).", "HSE06 single points in our DFT code, with a search for lower electronic states (96 atoms): 24 s on one H100.", "r²SCAN+rVV10 single points in our DFT code, with a search for lower electronic states and Berry phases (96 atoms): 738 s on 8 vCPUs (AMD EPYC).", "r²SCAN single points in our DFT code, with a search for lower electronic states and Berry phases (96 atoms): 2,832 s on 8 vCPUs (Intel Xeon).", "PBEsol single points in our DFT code, with a search for lower electronic states and Berry phases (96 atoms): 584 s on 8 vCPUs (Intel Xeon).", "LDA single points in our DFT code, with a search for lower electronic states and Berry phases (96 atoms): 506 s on 8 vCPUs (Intel Xeon)."]}